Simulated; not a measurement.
{"formula": "Au2O(SeO3)2", "space_group": "Pba2", "property": "point defect", "of": {"defect": "Ni on Au's site"}, "method": {"name": "HSE06 supercell at one k-point, with the atoms held where r²SCAN+rVV10 left them after a search in PBEsol, and corrected for its size", "program": "VASP 6.6.1, with our DFT code for the band gap and the permittivities, and pydefect 0.10.1 for the correction", "known_error": "Twelve levels of V to Ni in five semiconductors, none an oxide or halide, lay 0.2 eV too near the valence band on average and up to 0.75."}, "notes": ["Charges from +1 to −3 were calculated, in a supercell of 88 atoms whose images lie 10.5 Å apart. There, at one mean-value k-point, away from Γ, VASP relaxed 20 defect structures with PBEsol, and then, with r²SCAN+rVV10, the best at each charge that the defect held. A relaxation stops, often at its first step in the second functional, once it is predicted to gain under 4 meV more in the first or 8 meV in the second, and that gain is counted. One that runs out of steps may have up to 50 meV left. The size correction (after Kumagai and Oba) uses a static permittivity of 4.3 to 9.6 by axis.", "VASP then ran HSE06 on three of the defect's structures and on the perfect cell, with the atoms held. Those are the states that were stable in r²SCAN or might become so, with any other spin that lay lowest in PBEsol but that neither of the two could hold, and the hybrid hasn't tested any other charge. The valence-band top is the perfect cell's highest level, moved by r²SCAN's step from its k-point to the true top, and the gap of 3.0 eV is HSE06's by our DFT code. These values leave out spin–orbit coupling, which widens the ground state's gap by 0.03 eV.", "Where Ni has a partly filled d or f shell, its levels are less sure, since its structures and spins come from semilocal functionals, and a hybrid too can misplace such a shell.", "Only the nearest neighbours are listed, so longer bonds may be left out.", "The remaining notes are on the crystal's structure and ground state.", "In our tests on compounds of Rh, Ir, Pd, Pt or Au with oxygen or a halogen, the gap in r²SCAN+rVV10 was typically 30 to 50% narrower than HSE06's, which may itself be too wide."], "caution": "Some of these results are doubtful; see the notes after them.", "values": {"host_band_gap_eV": 3.0, "stable_charges": [1, 0, -1], "transition_levels": [{"charges": "+1/0", "above_valence_band_eV": 0.36, "below_conduction_band_eV": 2.63}, {"charges": "0/-1", "above_valence_band_eV": 1.87, "below_conduction_band_eV": 1.12}]}, "structure": {"cell": {"a": 6.911, "b": 11.419, "c": 3.977}, "sites": [["Au", "4c", 0.1927, 0.0645, 0], ["Se", "4c", 0.1059, 0.3271, 0.2644], ["O", "2a", 0, 0, 0.6879], ["O", "4c", 0.0324, 0.2107, 0.0148], ["O", "4c", 0.1223, 0.6247, 0.3614], ["O", "4c", 0.1587, 0.4173, 0.9298]], "relaxed_in": "r²SCAN+rVV10", "starting_structure": "a calculated one from the Materials Project"}, "ground_state": {"method": "r²SCAN+rVV10", "program": "our DFT code", "energy_above_hull_meV_per_atom": 5, "magnetic_order": "none"}, "notes_on_the_results": {"notes": ["As the Fermi level rises through the gap, the defect's charge goes from +1 to 0, then −1. (+1/0) lies 0.36 eV above the valence-band top and 2.63 eV below the conduction-band bottom. (0/−1) lies 1.87 eV above the valence-band top and 1.12 eV below the conduction-band bottom.", "Counting from the valence-band top, the study from r²SCAN+rVV10's energies, in the same gap, has (0/−1) at 1.91 eV.", "At a charge of −1, it has 4 O at 1.79 to 1.90 Å, where Au had 4 O at 1.96 to 2.04 Å. At a charge of 0, with one unpaired electron and 85% of the atoms' spin on one Ni, it has 4 O at 1.76 to 1.88 Å, where Au had 4 O at 1.96 to 2.04 Å. At a charge of +1, with two unpaired electrons and 88% of the atoms' spin on one Ni and one O, it has 4 O at 1.81 to 1.87 Å, where Au had 4 O at 1.96 to 2.04 Å.", "At a charge of +1, HSE06 leaves a force of 1.6 eV/Å, net of any in the perfect cell, on an atom, so that state might gain up to some tenths of an eV by relaxing.", "In the study in r²SCAN, the last hole at a charge of +1 is bound hardly more deeply, if at all, than one that traps itself in the perfect crystal, which gains 0.26 eV with its self-interaction avoided. So it may belong or pass to the host, and that charge may not be stable. HSE06 often makes so wide a gap too narrow, by a few tenths of an eV or, in the widest, by over 2 eV, so levels may lie further from one edge or both than is given, and one just inside the true gap may be missed."]}, "run_times": {"this_property": ["Our DFT code, r²SCAN single point, 2 runs (22 atoms): 20 s (30 k-points) and 49 s (120 k-points) on 4 vCPUs (AMD EPYC).", "Our DFT code, r²SCAN single point with band energies (22 atoms, 30 k-points, bands at 72 k-points): 19 s on 16 vCPUs (AMD EPYC).", "Our DFT code, r²SCAN single point with band energies, 3 runs (22 atoms): from 22 s (30 k-points, bands at 8 k-points) to 32 s (30 k-points, bands at 26 k-points) on 4 vCPUs (AMD EPYC), summing to 81 s.", "Our DFT code, HSE06 single point with band energies (22 atoms, 30 k-points, bands at 2 k-points): 1.9 min on 16 vCPUs (AMD EPYC).", "Our DFT code, r²SCAN DFPT Γ-point phonons, permittivity and Born charges with their ground state (22 atoms, 48 k-points, further k-points of its own for the field's response): 12 min on 4 vCPUs (Intel Xeon Platinum 8124M).", "pydefect, finite-size charge corrections, 23 runs: 2 to 4 s each on 4 vCPUs, summing to 56 s.", "Its runs, timed or not, include those on the perfect crystal, and the semilocal search for the defect's structures."]}}